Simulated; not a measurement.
{"formula": "CdO", "space_group": "Fm-3m", "property": "point defect", "of": {"defect": "Mg on Cd's site"}, "method": {"name": "HSE06 supercell at one k-point, with the atoms relaxed from where r²SCAN left them after a search in PBEsol, and corrected for its size, with r²SCAN's changes of energy in a larger supercell of 128 atoms", "program": "VASP 6.6.1, with our DFT code for the band gap and the permittivities, and pydefect 0.10.1 for the correction", "known_error": "This sort of defect wasn't checked systematically, but donors' levels deeper than 0.1 eV were 0.3 eV from measured ones on average, and anion vacancies' 0.5 eV; those tests had no larger supercell, no relaxation in the hybrid and no host whose gap r²SCAN closes."}, "notes": ["An electron that might trap itself beside it wasn't sought. Only the nearest neighbours are listed, so longer bonds may be left out.", "The remaining notes are on the crystal's structure and ground state.", "The gap of an oxide of Zn, Cd, In or tetravalent Sn in r²SCAN is often half the real one."], "caution": "The crystal's structure or ground state is in some doubt; see the notes after the results.", "values": {"host_band_gap_eV": 0.9, "stable_charges": [0], "transition_levels": []}, "structure": {"cell": {"a": 4.706}, "sites": [["Cd", "4a", 0, 0, 0], ["O", "4b", 0.5, 0.5, 0.5]], "relaxed_in": "r²SCAN", "starting_structure": "a measured one from the Crystallography Open Database"}, "ground_state": {"method": "r²SCAN", "program": "our DFT code", "energy_above_hull_meV_per_atom": 0, "magnetic_order": "none"}, "notes_on_the_results": {"notes": ["Charges from +2 to −2 were calculated, in a supercell of 54 atoms whose images lie 10.0 Å apart. There, at one mean-value k-point, away from Γ, VASP relaxed 15 defect structures with PBEsol, and then, with r²SCAN, the best at each charge that the defect held. A relaxation stops, often at its first step in the second functional, once it is predicted to gain under 4 meV more in the first or 8 meV in the second, and that gain is counted. One that runs out of steps may have up to 50 meV left. The size correction (after Kumagai and Oba) uses a static permittivity of 17.4. That permittivity may not be converged.", "VASP then relaxed the perfect cell and two of the defect's structures in HSE06, on the same lattice. The perfect cell's atoms hardly moved. The valence-band top is the perfect cell's highest level, moved by r²SCAN's step from its k-point to the true top, and the gap of 0.9 eV is HSE06's by our DFT code.", "With r²SCAN, VASP also relaxed the states that are stable or nearly so in a larger supercell, of 128 atoms whose images lie 13.3 Å apart, and corrected them likewise. That changed their energies by −0.02 eV at 0. HSE06 wasn't run in that cell, and its energies at those charges are given the same changes.", "The defect is neutral at every Fermi level, with no level found in the gap. No positive state was found to be stable in the gap (though the crossing (+2/0) lies only 0.16 eV inside the valence band). No negative state was found to be stable in the gap.", "Counting from the valence-band top, the study from r²SCAN's energies, in the same gap, has no level in the gap.", "At a charge of 0, it has 6 O at 2.22 Å, where Cd had 6 O at 2.35 Å.", "At a charge of +2 it can rearrange, but the best such structure that was found misses being stable by 0.31 eV where it comes nearest: it has 6 O at 2.01 to 2.39 Å, where Cd had 6 O at 2.35 Å, and lies 0.4 Å off the site, and 2 O atoms have moved 0.9 Å towards the defect's site, and two O have formed a bond of 1.54 Å.", "The defect's own relaxation in HSE06 gained 0.05 eV at +2 and 0.00 eV at 0.", "The remaining notes are on the crystal's structure and ground state.", "Learned potentials relaxed some other structures of this formula and put them higher, and DFT didn't calculate them, so one may still be lower."]}, "run_times": {"this_property": ["Our DFT code, r²SCAN single point, 2 runs (2 atoms): 4 s (7×7×7 k-mesh) and 4 s (11×11×11 k-mesh) on 4 vCPUs (AMD EPYC).", "Our DFT code, r²SCAN single point with band energies, 3 runs (2 atoms): from 6 s (10×10×10 k-mesh, bands at 5 k-points) to 7 s (10×10×10 k-mesh, bands at 146 k-points) on 4 vCPUs (Intel Xeon), summing to 19 s.", "Our DFT code, HSE06 single point (2 atoms, 8×8×8 k-mesh): 4 s on 16 vCPUs (AMD EPYC).", "Our DFT code, r²SCAN DFPT Γ-point phonons, permittivity and Born charges with their ground state (2 atoms, 10×10×10 k-mesh, further k-points of its own for the field's response): 27 s on 4 vCPUs (Intel Xeon).", "pydefect, finite-size charge corrections, 16 runs: 2 to 3 s each on 4 vCPUs, summing to 38 s.", "Its runs, timed or not, include those on the perfect crystal, and the semilocal search for the defect's structures."]}}